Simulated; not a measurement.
{"formula": "SrRh2SiAs", "space_group": "I4mm", "property": "Bader charges", "method": {"name": "r²SCAN, with Bader's analysis of the density", "program": "our DFT code", "known_error": "In our tests on over 100 crystals, our DFT code's and VASP's mean charges of an element differed by 0.01 e in the median, and by about 0.3 e at most, in perchlorates, where our DFT code's match a calculation with all the electrons."}, "notes": ["A Bader charge is not an oxidation state: in a salt it's usually smaller, and in an alloy it also counts how the atoms share the space.", "Our own script averages the atoms' charges, and gives any maximum of the density on a bond between two like atoms of a non-metal or metalloid to those atoms.", "Electrons between the atoms, as in an electride, count as an atom's unless the density has a maximum there."], "values": {"mean_charges_e": {"Sr": 1.4, "Rh": -0.69, "Si": 0.5, "As": -0.52}, "mean_basin_volumes_Å3": {"Sr": 17.4, "Rh": 19.4, "Si": 15.2, "As": 21.1}}, "structure": {"cell": {"a": 4.137, "c": 10.796}, "sites": [["Sr", "2a", 0, 0, 0], ["Rh", "4b", 0, 0.5, 0.2465], ["Si", "2a", 0, 0, 0.6414], ["As", "2a", 0, 0, 0.3754]], "relaxed_in": "r²SCAN", "starting_structure": "a calculated one from the Open Quantum Materials Database"}, "ground_state": {"method": "r²SCAN", "program": "our DFT code", "energy_above_hull_meV_per_atom": 50, "magnetic_order": "none"}, "run_times": {"this_property": ["Our DFT code, r²SCAN single point with Bader charges (5 atoms, 972 k-points): 23 s on 4 vCPUs (AMD EPYC)."]}}